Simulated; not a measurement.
{"formula": "LaGa2", "space_group": "P6/mmm", "property": "vacancy", "of": {"defect": "La vacancy", "charge": 0}, "method": {"name": "r²SCAN supercell, relaxed in a fixed cell", "program": "dft", "known_error": "In 25 pure metals the vacancy's energy was 0.3 eV from the measured one on average and up to 1.1 eV off; no alloy or metallic compound was checked, and of magnetic compounds only two oxides, whose O vacancies were 0.3 and 0.9 eV too high."}, "notes": ["It is in a supercell of 48 atoms that repeats every 11.4 Å.", "Its cell was run without spin, so no moment was looked for.", "In the compound the chemical potential of La is at most its element's, and wherever it is lower, the vacancy costs less by as much."], "caution": "Some of these results are doubtful; see the notes after them.", "values": {"formation_energy_with_its_atom_put_in_its_element_eV": 4.26, "the_same_with_no_atom_moved_eV": 4.33, "element_as": "double hcp La (space group P6_3/mmc)", "change_of_net_moment_muB": null}, "structure": {"cell": {"a": 4.296, "c": 4.49}, "sites": [["La", "1a", 0, 0, 0], ["Ga", "2d", "1/3", "2/3", 0.5]], "relaxed_in": "r²SCAN", "starting_structure": "a measured one from the Crystallography Open Database"}, "ground_state": {"method": "r²SCAN", "program": "dft", "energy_above_hull_meV_per_atom": 0, "magnetic_order": "none"}, "notes_on_the_results": {"notes": ["Relaxing moves the nearest atoms: 12 Ga by 0.05 Å outwards on average.", "A learned potential (PET-OMat) gave DFT its first guess. It finds the crystal itself ready to distort, which may be its own error, so it didn't look for other minima, and one may be lower."]}, "run_times": {"this_property": ["The learned potential PET-OMat, relaxations of a supercell with a vacancy (47 atoms, 1 defect position): 21 s on 16 vCPUs (AMD EPYC).", "r²SCAN relaxation in a fixed cell, 2 runs (16 k-points, 4 steps): 24 s (48 atoms) and 31 s (47 atoms) on 16 vCPUs (AMD EPYC).", "r²SCAN single point, 2 runs (3 atoms): 7 s (256 k-points) and 16 s (2,000 k-points) on 4 vCPUs (AMD EPYC).", "r²SCAN single point, 2 runs (47 atoms): 21 s (16 k-points) and 69 s (5×5×5 k-mesh) on 16 vCPUs (AMD EPYC).", "Together these used 46 vCPU-minutes.", "Its runs, timed or not, include those on the perfect crystal, but not any shared ones behind its element's energy."]}}